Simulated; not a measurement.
{"formula": "Sr2CdBiSb", "space_group": "Cmc2_1", "property": "electric field gradients and quadrupole couplings", "method": {"name": "r²SCAN+rVV10", "program": "dft", "known_error": "In our tests on 74 crystals, 83 quadrupole couplings of various elements lay typically 10% from the measured ones, and within 25% four times in five, though small ones can be far off."}, "notes": ["The gradients are for atoms at rest. Vzz is the tensor's principal value of largest size. A coupling is the size of eQVzz/h, for the isotope's tabulated quadrupole moment Q (Stone, IAEA, INDC(NDS)-0833, 2021, and for Bi arXiv:2503.19488). A site's number counts its element's sites in the structure's order. The gradients are calculated with harder PAW data than usual, which can change the gradients at elements other than Bi by about a tenth.", "Spin–orbit coupling is left out, which can move the gradients at and beside Bi and Sb. In our tests it moved some heavy elements' by next to nothing, and Bi's in Bi₂Se₃ by over half.", "The remaining notes are on the crystal's structure and ground state.", "The ground state's two gaps alone don't show whether spin–orbit coupling has inverted the bands.", "Without spin–orbit coupling, the gap in r²SCAN+rVV10 of a compound of Pb, Bi or Po can be far wider than the real one, as it is in PbTe and Bi₂Te₃.", "With spin–orbit coupling a gap in r²SCAN+rVV10 is usually too narrow, unless the bands are inverted, so it needn't be nearer the real one than the gap without."], "structure": {"cell": {"a": 4.819, "b": 18.21, "c": 7.729}, "sites": [["Sr", "4a", 0, 0.0232, 0], ["Sr", "4a", 0, 0.1988, 0.3156], ["Cd", "4a", 0, 0.4064, 0.1618], ["Bi", "4a", 0, 0.1745, 0.7649], ["Sb", "4a", 0, 0.4343, 0.7841]], "relaxed_in": "r²SCAN+rVV10", "starting_structure": "a calculated one from the Open Quantum Materials Database"}, "values": {"sites": {"Sr1": {"Vzz_1e21_V_per_m2": 2.48, "asymmetry": 0.2, "isotope": "87Sr", "quadrupole_coupling_size_MHz": 18.3, "highest_NQR_line_MHz": 3.04}, "Sr2": {"Vzz_1e21_V_per_m2": 2.89, "asymmetry": 0.04, "isotope": "87Sr", "quadrupole_coupling_size_MHz": 21.3, "highest_NQR_line_MHz": 3.55}, "Cd": {"Vzz_1e21_V_per_m2": 4.28, "asymmetry": 0.54}, "Bi": {"Vzz_1e21_V_per_m2": -41.4, "asymmetry": 0.23, "Vzz_axis": "at 84° to its shortest bond (to Cd)", "isotope": "209Bi", "quadrupole_coupling_size_MHz": 423, "highest_NQR_line_MHz": 70.1}, "Sb": {"Vzz_1e21_V_per_m2": 17.7, "asymmetry": 0.79, "isotope": "121Sb", "quadrupole_coupling_size_MHz": 232, "highest_NQR_line_MHz": 63.5}}}, "ground_state": {"method": "r²SCAN+rVV10", "program": "dft", "energy_above_hull_meV_per_atom": 0, "magnetic_order": "none"}, "notes_on_the_results": {"notes": ["By Löwdin's projections, Bi's p orbital along the axis of Vzz holds 1.46 electrons, and the two across it 1.35 each on average. These counts move charge from anions to cations, so they compare only between sites with like neighbours, and to about 0.03 electron. In our tests an imbalance of under 0.2 electron followed the gradient poorly."]}, "run_times": {"this_property": ["r²SCAN+rVV10 single point with electric field gradients (10 atoms, 144 k-points, 800 eV cutoff): 64 s on 4 vCPUs (AMD EPYC).", "r²SCAN+rVV10 single point (10 atoms, 144 k-points): 30 s on 4 vCPUs (AMD EPYC).", "Together these used 6.3 vCPU-minutes."]}}